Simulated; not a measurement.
{"formula": "Ba3Ag2Zn2", "space_group": "Immm", "property": "orbital make-up of the electronic states", "method": {"name": "r²SCAN, with Löwdin's projections of the states", "program": "our DFT code", "known_error": "In our tests on 61 crystals, our DFT code and VASP agreed within 0.05 eV on a centre and 1 point on a share nine times in ten, but another choice of orbitals often changes a share by 10 to 60% of itself, and typically moves a centre by 0.1 eV, or by 0.3 for an early metal's d and 0.7 for a metal's p."}, "notes": ["Our DFT code projects the states on free atoms' orbitals, made orthogonal by Löwdin's method, and our own script averages over energy, so counts and shares are approximate.", "A shell's centre is the mean energy of the middle 80% of its filled states, over all its element's atoms, and its marks are the means around their 10% and 90% points. Its count includes its share of the bonds, so a formally empty shell has one too.", "In our tests against measurement (in arXiv:1505.05245 and arXiv:2007.11150), r²SCAN put the d states of Zn and Cd 1.6 to 3.2 eV too high.", "Energies are from the Fermi level, and states are counted down to −12 eV, or −17 for Ba 5p and Zn 3d. A shell may have gaps between its marks, so its centre is a mean and needn't be a level. Weight in a distant band can pull a mark far out, and the centre too.", "Densities of states are of both spins, and are converged to about 5%, except beside narrow peaks and in dips. Those at the Fermi level are averaged over about 0.1 eV, so beside a steep edge they take in its tail.", "The empty d shell of Ba is projected on for the shares, and not for the counts.", "The d shell of Ba is wide enough to take in part of the neighbours' states, so its weight at the Fermi level can be too high.", "These states are calculated without spin–orbit coupling, which would split Ba 5p."], "caution": "Some of these results are doubtful; see the notes after them.", "values": {"filled_shells": {"Ba 5p": {"electrons_per_atom": 6.0, "centre_eV": -14.32, "lower_mark_eV": -14.5, "upper_mark_eV": -14.1}, "Ag 4d": {"electrons_per_atom": 9.9, "centre_eV": -4.95, "lower_mark_eV": -5.3, "upper_mark_eV": -4.7}, "Zn 3d": {"electrons_per_atom": 10.0, "centre_eV": -7.45, "lower_mark_eV": -7.7, "upper_mark_eV": -7.3}}, "states_at_the_fermi_level_per_eV_per_atom": 0.82, "mean_states_per_eV_per_atom_in_ranges_from_the_fermi_level": {"−1.5 to 0 eV": 0.48, "−0.3 to 0 eV": 0.74, "0 to 0.3 eV": 0.74, "0 to 1.5 eV": 1.07}, "shares_at_the_fermi_level_percent": {"Ba 5d": 59, "Ag 4d": 1, "the rest": 40}, "states_at_the_fermi_level_per_eV_per_atom_of_its_element": {"Ba 5d": 1.12, "Ag 4d": 0.026, "Zn 3d": 0.005}}, "structure": {"cell": {"a": 4.655, "b": 4.762, "c": 20.934}, "sites": [["Ba", "2a", 0, 0, 0], ["Ba", "4j", 0.5, 0, 0.3195], ["Ag", "4j", 0.5, 0, 0.1293], ["Zn", "4i", 0, 0, 0.4381]], "relaxed_in": "r²SCAN", "starting_structure": "a calculated one from the Alexandria database"}, "ground_state": {"method": "r²SCAN", "program": "our DFT code", "energy_above_hull_meV_per_atom": 23, "magnetic_order": "none"}, "notes_on_the_results": {"notes": ["Within 1.5 eV of the Fermi level the density of states, per eV and atom and averaged over about 0.1 eV, is highest (1.69) at +1.00 eV. It stays above half of that from +0.38 to +1.28 eV. Within 1.5 eV of the Fermi level it is lowest (0.29) at the lower end of that range.", "The rest of the states lies in shells that aren't named, such as most elements' outer s, or in no orbital, as between the atoms. At the Fermi level it is so large that the named shells are a poor description. Most metals' empty p shells aren't projected on, so their neighbours' counts and shares take in part of that weight."]}, "run_times": {"this_property": ["Our DFT code, r²SCAN single point with density of states, 2 runs (7 atoms, 8×8×8 k-mesh, 15×15×15 k-mesh for the density of states): 39 to 49 s each on 16 vCPUs (AMD EPYC).", "Of these, the runs added for the analysis of the shells (methods run: r²SCAN) used 10 vCPU-minutes.", "Of these, the runs added for the analysis of the Fermi level (methods run: r²SCAN) used 13 vCPU-minutes.", "A calculation may also rest on runs that weren't added for it."]}}